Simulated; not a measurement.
{"formula": "Mn2AtCl3", "space_group": "P-3m1", "property": "magnetic ground state among collinear orders", "method": {"name": "r²SCAN+U+rVV10 (U = 1.7 eV on Mn)", "program": "dft", "known_error": "On oxides and halides with a U in our tests, it told rightly whether a magnet has a net moment or is an antiferromagnet in 158 of 184, missed measured ordered moments by 0.3 μB on average, and gave an order to 10 of 11 that really have none."}, "notes": ["The moments are spins alone, and a site's is that within a sphere whose radius is about 0.4 of its atom's shortest bond.", "A label such as Mn1 counts that element's sites, in the structure's order.", "The values with spin–orbit coupling rest on a further run, with no atom moved and the spins started along c. All the others leave it out.", "Nearly all the compounds of At from which the hull is built are copies of like elements' compounds, so a missing competing phase is likelier than usual.", "Spin–orbit coupling, left out unless a result names it, is strong in At. In our r²SCAN tests it raised four astatides' formation energies by 0.2 eV per At atom, lowered KAtF₄'s by as much, and narrowed the astatides' gaps by up to 0.9 eV.", "In our tests on five chlorides and bromides, the gap in r²SCAN with a U was up to 1.5 eV too narrow.", "With spin–orbit coupling a gap in r²SCAN+U+rVV10 is usually too narrow, so it needn't be nearer the real one than the gap without."], "caution": "Some of these results are doubtful; see the notes after them.", "structure": {"cell": {"a": 7.618, "c": 6.492}, "sites": [["Mn", "1a", 0, 0, 0], ["Mn", "3e", 0.5, 0, 0], ["At", "2d", "1/3", "2/3", 0.3034], ["Cl", "6i", 0.167, 0.833, 0.7957]], "relaxed_in": "r²SCAN+U+rVV10 (U = 1.7 eV on Mn)", "starting_structure": "a guess, made by putting other elements into another crystal's structure, with its cell estimated from like compounds, by learned potentials and a fit to DFT's volumes"}, "values": {"magnetic_order": "antiferromagnetic", "kind_of_order_is_decided_in_this_method": true, "net_moment_μB_per_formula_unit": 0.0, "site_moments_μB": {"Mn1": [4.53, -4.53], "Mn2": [4.5, -4.5], "At": [0.06, -0.06], "Cl": [0.07, -0.07]}, "with_spin_orbit": {"sizes_of_spin_moments_μB": {"Mn": 4.5}}, "without_it_on_the_same_k_points": {"sizes_of_spin_moments_μB": {"Mn": 4.5}}, "list_of_orders": [{"order": "the ground state's order (spins opposed in none of the Mn1–Mn2 pairs at 3.81 Å and all of the Mn1–Mn1 pairs at 6.49 Å)", "energy_meV_per_magnetic_atom": -0.8}, {"order": "parallel spins", "energy_meV_per_magnetic_atom": 0}, {"order": "spins opposed in 1/3 of the Mn1–Mn2 pairs at 3.81 Å and all of the Mn1–Mn1 pairs at 6.49 Å", "energy_meV_per_magnetic_atom": 0.3}, {"order": "spins opposed in all of the Mn1–Mn2 pairs at 3.81 Å and none of the Mn1–Mn1 pairs at 6.49 Å", "energy_meV_per_magnetic_atom": 2.5}]}, "ground_state": {"method": "r²SCAN+U+rVV10", "program": "dft", "energy_above_hull_meV_per_atom": 0}, "notes_on_the_results": {"notes": ["By their coarse meshes of k-points, the list's energies can be several meV off.", "Spins are parallel out to 3.81 Å, and opposed in all of the Mn1–Mn1 pairs at 6.49 Å and in all of the Mn2–Mn2 pairs at 6.49 Å. The spins form alternating (001) layers, 6.5 Å apart.", "This is the lowest state found from eight collinear starts. The list's distances and energies, per Mn, are from rougher runs with fewer k-points, on the structure relaxed from parallel spins. With the full k-points, and relaxed only where that promised a gain, this state lies 0.8 meV per Mn below parallel spins. Relaxing this order promised next to no gain, so its structure is the one to which the parallel start relaxed. The list leaves out further states, from +1.1 up.", "The ground state's band edges weren't searched for again with spin–orbit coupling, so its gap with that may be too wide."]}}